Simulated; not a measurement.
{"formula": "Sc2(SeO3)(SeO4)(TeO3)", "space_group": "P2_1/c", "property": "lattice thermal conductivity", "of": {"temperature_K": 300}, "method": {"name": "the phonons' Boltzmann equation with three-phonon, four-phonon and isotope scattering, and wave-like tunnelling between branches, on forces from r²SCAN", "program": "The DFT code, phono3py 4.13 and FourPhonon 1.3, with our own scripts for the force constants", "known_error": "In our test of r²SCAN near 300 K on 7 crystals with such strongly damped phonons, it was typically a factor of 1.4 from the measured value, and mostly too low."}, "notes": ["The conductivity is a mean over directions, for the perfect lattice as it is at 0 K, whether or not that survives to this temperature.", "The force constants were fitted to the forces in 70 randomly displaced supercells, with Born charges found by perturbation theory with r²SCAN.", "The strongest bonds set the cubic forces' share, which says little of a loosely held atom.", "The carriers' medians are weighted by the heat that each mode carries, and that of the free path needn't be the product of the other two. These medians follow whichever modes still carry the heat, so more scattering can raise them.", "Branches are counted from the lowest at each wavevector.", "The phonons' mesh has 63 wavevectors, and a listed mode's share of the heat is that of all its equivalent wavevectors together. The modes nearest Γ also stand for the longer waves that the mesh misses, so their shares, and those of the lowest frequencies, depend on the mesh. The four-phonon rates are sampled at random, so the lifetime and share of a mode that is scattered mostly that way can be far off.", "Tunnelling between branches is in the conductivity, and is left out of the shares of the heat and of the medians.", "An element's sites are numbered in the order in which the structure lists them.", "Wavevectors q are in the reciprocal axes of the conventional cell.", "The values leave out spin–orbit coupling.", "The remaining notes are on the crystal's structure and ground state.", "The gap in r²SCAN is typically 20 to 30% too narrow, by our tests."], "caution": "Some of these results are doubtful; see the notes after them.", "structure": {"cell": {"a": 6.549, "b": 11.065, "c": 12.488, "beta": 100.95}, "sites": [["Sc", "4e", 0.1944, 0.1541, 0.4091], ["Sc", "4e", 0.2506, 0.6979, 0.5308], ["Te", "4e", 0.3265, 0.5225, 0.1712], ["Se", "4e", 0.1256, 0.652, 0.7811], ["Se", "4e", 0.2974, 0.1086, 0.0429], ["O", "4e", 0.0765, 0.1927, 0.0044], ["O", "4e", 0.0665, 0.5246, 0.8356], ["O", "4e", 0.0922, 0.2213, 0.7687], ["O", "4e", 0.1474, 0.6457, 0.0986], ["O", "4e", 0.2432, 0.5206, 0.4725], ["O", "4e", 0.2691, 0.7372, 0.8737], ["O", "4e", 0.2682, 0.6198, 0.689], ["O", "4e", 0.3071, 0.0793, 0.5527], ["O", "4e", 0.4247, 0.189, 0.9573], ["O", "4e", 0.4367, 0.1101, 0.3401]], "relaxed_in": "r²SCAN", "starting_structure": "a measured one from the Crystallography Open Database"}, "values": {"conductivity_W_per_m_K": 1.1, "conductivity_by_axis_W_per_m_K": {"a": 1.3, "b": 1.1, "c": 0.89}, "isotopically_pure_conductivity_W_per_m_K": 1.1, "conductivity_in_100_nm_grains_W_per_m_K": 1.0, "conductivity_by_axis_within_one_100_nm_grain_W_per_m_K": {"a": 1.2, "b": 1.1, "c": 0.81}, "frequency_below_which_heat_is_carried_in_100_nm_grains_cm-1": {"50%": 47, "90%": 289}, "percent_of_heat_by_the_lowest_three_branches_in_100_nm_grains": 51, "lattice_thermal_diffusivity_mm2_per_s": 0.53, "isochoric_heat_capacity_MJ_per_m3_K": 2.08, "heat_carriers": {"median_free_path_nm": 6.9, "median_speed_km_per_s": 2.0, "median_lifetime_ps": 3.3, "percent_of_heat_capacity_that_carries_half_the_heat": 0.71}, "frequency_below_which_heat_is_carried_cm-1": {"50%": 41, "90%": 263}, "percent_of_heat_by_frequency_cm-1": {"0 to 50": 60, "50 to 100": 18, "100 to 150": 5, "150 to 200": 4, "200 to 250": 3, "250 to 300": 3, "300 to 350": 2, "350 to 400": 1, "over 400": 5}, "percent_of_heat_by_branch": {"1": 22, "2": 25, "3": 10, "4": 2, "5": 2, "6": 4, "7 to 180": 35}, "modes_that_carry_the_most_heat": [{"branch": 2, "at": "q = (0, 1/3, 1/3)", "equivalent_wavevectors": 4, "frequency_cm-1": 34, "speed_km_per_s": 2.3, "lifetime_ps": 12, "percent_of_heat": 5.9}, {"branch": 2, "at": "q = (0, 0, 1/3)", "equivalent_wavevectors": 2, "frequency_cm-1": 22, "speed_km_per_s": 2.2, "lifetime_ps": 23, "percent_of_heat": 5.7}, {"branch": 3, "at": "q = (1/7, 0, 0)", "equivalent_wavevectors": 2, "frequency_cm-1": 40, "speed_km_per_s": 4.8, "lifetime_ps": 6.1, "percent_of_heat": 5.0}, {"branch": 1, "at": "q = (1/7, 1/3, 0)", "equivalent_wavevectors": 4, "frequency_cm-1": 27, "speed_km_per_s": 2.1, "lifetime_ps": 11, "percent_of_heat": 4.3}, {"branch": 1, "at": "q = (1/7, 0, 0)", "equivalent_wavevectors": 2, "frequency_cm-1": 16, "speed_km_per_s": 2.3, "lifetime_ps": 17, "percent_of_heat": 3.4}, {"branch": 2, "at": "q = (1/7, 1/3, 0)", "equivalent_wavevectors": 4, "frequency_cm-1": 41, "speed_km_per_s": 3.0, "lifetime_ps": 3.4, "percent_of_heat": 2.8}, {"branch": 2, "at": "q = (1/7, 0, −1/3)", "equivalent_wavevectors": 2, "frequency_cm-1": 30, "speed_km_per_s": 2.5, "lifetime_ps": 8.1, "percent_of_heat": 2.4}, {"branch": 1, "at": "q = (0, 1/3, 0)", "equivalent_wavevectors": 2, "frequency_cm-1": 23, "speed_km_per_s": 2.1, "lifetime_ps": 8.5, "percent_of_heat": 2.2}], "heat_capacity_weighted_anharmonic_linewidth_percent_of_frequency": 4.2, "cubic_forces_at_classical_thermal_displacements_percent_of_harmonic": 16, "four_phonon_percent_of_heat_carrying_phonons_scattering": 31, "tunnelling_percent_of_conductivity": 49}, "ground_state": {"method": "r²SCAN", "program": "dft", "energy_above_hull_meV_per_atom": 21, "magnetic_order": "none"}, "notes_on_the_results": {"notes": ["The conductivity would be 31% higher without four-phonon scattering, and unchanged in the relaxation-time approximation.", "Our own correction for the longest sound waves, which phono3py's mesh samples poorly, gives 9% of the conductivity.", "The grains' walls are taken to scatter every phonon. The conductivity in grains includes 0.53 W/(m K) of tunnelling, which was calculated again with the walls' scattering added to the modes' widths. The values by axis within one grain include tunnelling.", "Tunnelling isn't calculated again for the mean values without four-phonon scattering and with one isotope of each element, but is held at 0.53 W/(m K).", "By the fitted force constants, the lowest optical mode at Γ is 46 cm⁻¹, with 36% of its kinetic energy on O, 31% on Se (23% on Se1), 16% on Sc (12% on Sc2) and 16% on Te; and the lowest mode of the waves that double the cell, at q = (0, 0, 1/2), is 27 cm⁻¹, moving the atoms mostly along a, with 31% of its kinetic energy on O, 31% on Se (17% on Se2 and 13% on Se1), 22% on Te and 17% on Sc. Under 40 cm⁻¹ the fit can be off by tens of cm⁻¹, and can hide a weak instability. A mode can be low because its atoms are heavy, so these shares needn't show which atom is held most loosely.", "At 300 K its phonons are strongly damped. Heat then also shifts their frequencies, which is left out, and can change the value by a third or more.", "A separate calculation of its harmonic spectrum, by frozen waves, found no imaginary mode at its own wavevectors."]}, "run_times": {"this_property": ["Drawing of randomly displaced supercells: 10 s on 4 vCPUs (Intel Xeon).", "r²SCAN single point, 74 runs: from 14 s (180 atoms, 1 k-point) to 2.0 min (300 atoms, 2 k-points) on 16 vCPUs, summing to 67 min.", "r²SCAN DFPT permittivity and Born charges with their ground state (60 atoms, 12 k-points, further k-points of its own for the field's response): 68 s on 16 vCPUs (Intel Xeon).", "phono3py and FourPhonon, phonon Boltzmann transport with three-phonon scattering and randomly sampled four-phonon processes, after a fit of force constants to given forces (60 atoms, 63 three-phonon q-points): 29 min on 32 vCPUs (Intel Xeon).", "Together these used 34 vCPU-hours."]}}